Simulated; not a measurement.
{"formula": "Na4Pd(PO4)2", "space_group": "C2/m", "property": "refractive index and optical absorption", "method": {"name": "r²SCAN by independent particles, moved to HSE06's gap, without excitons, local fields, phonons or spin–orbit coupling", "program": "dft", "known_error": "In our tests on 54 crystals with direct gaps over 1.2 eV, it missed the refractive index measured below the gap by 3% on average, while Abbe numbers were about a quarter too high, and absorption near the edge was often only half the measured."}, "notes": ["If this gap lies between the filled and the empty d levels of Pd, excitations within that shell can absorb light far below it.", "The onsets share the error of HSE06's gap. We have no test on such crystals, and in our tests on nine compounds of Pd, Pt or Ir without moments, none an oxide, fluoride or chloride, HSE06 missed the measured gap by 0.3 eV on average, either way.", "Coordinates of k are in the reciprocal axes of the conventional cell.", "The remaining notes are on the crystal's structure and ground state.", "In our tests on compounds of Rh, Ir, Pd, Pt or Au with oxygen or a halogen, the gap in r²SCAN was typically 30 to 50% narrower than HSE06's, which may itself be too wide."], "caution": "Some of these results are doubtful; see the notes after them.", "values": {"refractive_index_at_long_wavelengths": 1.64, "electronic_permittivity": 2.69, "refractive_index_at_589_nm": 1.66, "refractive_index_at_589_nm_by_polarisation": {"at 43° from c": 1.59, "at 11° from b": 1.59, "at 46° from a": 1.81}, "birefringence_at_long_wavelengths": 0.192, "birefringence_at_589_nm": 0.218, "abbe_number": 37, "onset_of_direct_absorption_at_1_per_μm_eV": 4.2, "onset_above_band_gap_eV": 0.05, "onset_of_direct_absorption_at_10_per_μm_eV": 5.44, "direct_absorption_at_589_nm_per_μm": 0, "efficiency_of_an_ideal_solar_cell_0.5_μm_thick_by_direct_absorption_percent": 0.0}, "structure": {"cell": {"a": 8.701, "b": 7.01, "c": 6.359, "beta": 93.89}, "sites": [["Na", "4g", 0, 0.2492, 0], ["Na", "4i", 0.3428, 0, 0.3577], ["Pd", "2c", 0, 0, 0.5], ["P", "4i", 0.2292, 0, 0.8015], ["O", "4i", 0.1994, 0, 0.0338], ["O", "4i", 0.3993, 0, 0.7613], ["O", "8j", 0.1411, 0.1714, 0.6859]], "relaxed_in": "r²SCAN", "starting_structure": "a calculated one from the Open Quantum Materials Database"}, "ground_state": {"method": "r²SCAN", "program": "dft", "energy_above_hull_meV_per_atom": 30, "magnetic_order": "none"}, "notes_on_the_results": {"notes": ["Every transition is moved up by 1.67 eV, which makes the least direct gap 4.17 eV, as in HSE06. The band gap in HSE06 is 4.15 eV, and without phonons nothing is absorbed between the two.", "The transition across r²SCAN's least direct gap, at the zone-boundary point k = (0, 0, 0.5), is forbidden or nearly so: its Kane energy 2|p|²/m is under 0.01 eV. The first transition at that point whose mean Kane energy is 1 eV or more lies 1.63 eV higher.", "Some polarisation reaches 1 per μm at 4.18 eV, but from 4.74 to 5.15 eV none does, and only at 5.39 eV do they all. The first polarisation lies at 39° from c and the last along b, 90° apart. In between, the strongest absorption falls back to 0.00 per μm, at 5.00 eV.", "Up to 11 eV, the mean ε₂, smoothed by 0.1 eV, has peaks of 5.9 at 6.0 eV, 1.7 at 7.9 eV, 1.8 at 8.9 eV and 1.6 at 10.1 eV.", "A weaker band lies below the main absorption, and the onset at 1 per μm may be either's.", "The remaining notes are on the crystal's structure and ground state.", "The crystal's relaxation began in space group P-1 with 15 atoms in the primitive cell, and ended within 0.03 Å of the higher symmetry of space group C2/m."]}, "run_times": {"this_property": ["HSE06 single point with band energies (15 atoms, 48 k-points, bands at 4 k-points): 21 s on 16 vCPUs (Intel Xeon).", "r²SCAN single point with independent-particle optics (15 atoms, 90 k-points, 105 bands, k·p interpolation between the k-points): 2.3 min on 4 vCPUs (Intel Xeon).", "r²SCAN single point with independent-particle optics (15 atoms, 90 k-points, 1 k-point for the optics, 29 empty bands): 55 s on 4 vCPUs (Intel Xeon).", "Together these used 19 vCPU-minutes."]}}